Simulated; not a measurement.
{"formula": "Ba5Ag2Zn", "space_group": "I4/mcm", "property": "Bader charges", "method": {"name": "r²SCAN, with Bader's analysis of the density", "program": "our DFT code", "known_error": "In our tests on over 100 crystals, our DFT code's and VASP's mean charges of an element differed by 0.01 e in the median, and by about 0.3 e at most, in perchlorates, where our DFT code's match a calculation with all the electrons."}, "notes": ["A Bader charge is not an oxidation state: in a salt it's usually smaller, and in an alloy it also counts how the atoms share the space.", "Our own script averages the atoms' charges, and gives any maximum of the density on a bond between two like atoms of a non-metal or metalloid to those atoms.", "The remaining notes are on the crystal's structure and ground state.", "r²SCAN can give a metal moments that are too large, or that the real one lacks, and can choose the wrong order."], "caution": "Some of these results are doubtful; see the notes after them.", "structure": {"cell": {"a": 8.91, "c": 16.747}, "sites": [["Ba", "4c", 0, 0, 0], ["Ba", "16l", 0.1725, 0.6725, 0.1433], ["Ag", "8h", 0.3858, 0.8858, 0], ["Zn", "4a", 0, 0, 0.25]], "relaxed_in": "r²SCAN", "starting_structure": "a calculated one from the Alexandria database"}, "values": {"mean_charges_e": null}, "ground_state": {"method": "r²SCAN", "program": "our DFT code", "energy_above_hull_meV_per_atom": 28, "magnetic_order": "ferromagnetic"}, "notes_on_the_results": {"notes": ["A run for this analysis departs from the ground state's: a moment differs by 0.51 μB. So one of the two isn't converged, or they are in different states. For that reason its figures, which follow, don't count as the crystal's values.", "Bader charges, in e, as each element's mean: Ba +0.89, Ag −1.33 and Zn −1.77.", "The atoms' regions have mean volumes, in Å³, of: Ba 38.7, Ag 41.5 and Zn 56.0."]}, "run_times": {"this_property": ["Our DFT code, r²SCAN single point with Bader charges (16 atoms, 128 k-points, spin-polarised): 89 s on 16 vCPUs (AMD EPYC)."]}}